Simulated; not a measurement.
{"formula": "BaPdF4", "space_group": "I4/mcm", "property": "spin–orbit splittings at the band edges", "method": {"name": "r²SCAN with spin–orbit coupling", "program": "dft", "known_error": "In our tests on 11 semiconductors with no atom heavier than tellurium, r²SCAN's split-off energies were typically 5% under the measured ones (in Carrier and Wei, arXiv:cond-mat/0403409), while its gaps are usually too narrow, and its spin splittings have had only one test against measurement (Sakano et al., arXiv:1205.3005)."}, "notes": ["The bands, and so the gap, were made self-consistent with spin–orbit coupling, with no atom moved.", "The crystal has an inversion, which with time reversal keeps every level twofold, so no band's spins are split.", "Coordinates of k are in the reciprocal axes of the conventional cell.", "The remaining notes are on the crystal's structure and ground state.", "In our tests on compounds of Rh, Ir, Pd, Pt or Au with oxygen or a halogen, the gap in r²SCAN was typically 30 to 50% narrower than HSE06's, which may itself be too wide."], "structure": {"cell": {"a": 6.182, "c": 10.875}, "sites": [["Ba", "4a", 0, 0, 0.25], ["Pd", "4d", 0, 0.5, 0], ["F", "16l", 0.1611, 0.6611, 0.128]], "relaxed_in": "r²SCAN", "starting_structure": "a calculated one from the Materials Project"}, "values": {"r²SCAN_gap_without_the_coupling_eV": 1.89, "r²SCAN_gap_with_the_coupling_eV": 1.84, "valence_top_at": "zone-boundary point k = (0.5, 0.5, 0)", "conduction_bottom_at": "zone-boundary point k = (0.5, 0.5, 0)", "valence_spin_splitting_meV": 0, "valence_spin_splitting_coefficient_α_eV_Å": 0, "conduction_spin_splitting_meV": 0, "conduction_spin_splitting_coefficient_α_eV_Å": 0}, "ground_state": {"method": "r²SCAN", "program": "dft", "energy_above_hull_meV_per_atom": 0, "magnetic_order": "none"}, "notes_on_the_results": {"notes": ["Without the coupling, neither edge is a threefold level that lies clear of the other bands, so no split-off energy is given."]}, "run_times": {"this_property": ["r²SCAN+SOC single point with band energies (12 atoms, 75 k-points, with a search for the band edges): 35 s on 16 vCPUs (AMD EPYC)."]}}